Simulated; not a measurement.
{"formula": "Hf2Zr6Pd3Ag", "space_group": "P4/mmm", "property": "orbital make-up of the electronic states", "method": {"name": "r²SCAN, with Löwdin's projections of the states", "program": "our DFT code", "known_error": "In our tests on 61 crystals, our DFT code and VASP agreed within 0.05 eV on a centre and 1 point on a share nine times in ten, but another choice of orbitals often changes a share by 10 to 60% of itself, and typically moves a centre by 0.1 eV, or by 0.3 for an early metal's d and 0.7 for a metal's p."}, "notes": ["Our DFT code projects the states on free atoms' orbitals, made orthogonal by Löwdin's method, and our own script averages over energy, so counts and shares are approximate.", "A shell's centre is the mean energy of the middle 80% of its filled states, over all its element's atoms, and its marks are the means around their 10% and 90% points. Its count includes its share of the bonds, so a formally empty shell has one too.", "Energies are from the Fermi level, and states are counted down to −12 eV, or −17 for Hf 5d and Zr 4d. A shell may have gaps between its marks, so its centre is a mean and needn't be a level. Weight in a distant band can pull a mark far out, and the centre too.", "Densities of states are of both spins, and are converged to about 5%, except beside narrow peaks and in dips. Those at the Fermi level are averaged over about 0.1 eV, so beside a steep edge they take in its tail.", "The rest of the states lies in shells that aren't named, such as most elements' outer s, or in no orbital, as between the atoms. Most metals' empty p shells aren't projected on, so their neighbours' counts and shares take in part of that weight.", "These states are calculated without spin–orbit coupling, which would split Hf 5d."], "structure": {"cell": {"a": 3.3, "c": 22.213}, "sites": [["Hf", "2g", 0, 0, 0.3225], ["Zr", "2g", 0, 0, 0.1693], ["Zr", "2h", 0.5, 0.5, 0.0772], ["Zr", "2h", 0.5, 0.5, 0.4132], ["Pd", "1a", 0, 0, 0], ["Pd", "2h", 0.5, 0.5, 0.249], ["Ag", "1b", 0, 0, 0.5]], "relaxed_in": "r²SCAN", "starting_structure": "a calculated one, made by putting other elements into a structure from the Materials Project or the Crystallography Open Database and relaxing it with the learned potential PET-OMat"}, "values": {"filled_shells": {"Hf 5d": {"electrons_per_atom": 2.9, "centre_eV": -1.94, "lower_mark_eV": -4.5, "upper_mark_eV": -0.5}, "Zr 4d": {"electrons_per_atom": 3.1, "centre_eV": -1.63, "lower_mark_eV": -4.2, "upper_mark_eV": -0.4}, "Pd 4d": {"electrons_per_atom": 9.2, "centre_eV": -3.89, "lower_mark_eV": -4.7, "upper_mark_eV": -2.3}, "Ag 4d": {"electrons_per_atom": 9.7, "centre_eV": -5.33, "lower_mark_eV": -5.8, "upper_mark_eV": -4.5}}, "states_at_the_fermi_level_per_eV_per_atom": 0.58, "mean_states_per_eV_per_atom_in_ranges_from_the_fermi_level": {"−1.5 to 0 eV": 1.0, "−0.3 to 0 eV": 0.61, "0 to 0.3 eV": 0.62, "0 to 1.5 eV": 0.91}, "shares_at_the_fermi_level_percent": {"Zr 4d": 55, "Hf 5d": 15, "Pd 4d": 11, "Ag 4d": 1, "the rest": 18}, "states_at_the_fermi_level_per_eV_per_atom_of_its_element": {"Hf 5d": 0.52, "Zr 4d": 0.64, "Pd 4d": 0.26, "Ag 4d": 0.041}}, "ground_state": {"method": "r²SCAN", "program": "our DFT code", "energy_above_hull_meV_per_atom": 0, "magnetic_order": "none"}, "notes_on_the_results": {"notes": ["Within 1.5 eV of the Fermi level the density of states, per eV and atom and averaged over about 0.1 eV, is highest (2.01) at −0.90 eV. It stays above half of that from −1.23 to −0.73 eV. Within 1.5 eV of the Fermi level it is lowest (0.48) at +0.35 eV."]}, "run_times": {"this_property": ["Our DFT code, r²SCAN single point with density of states (12 atoms, 363 k-points, 1,200-point k-mesh for the density of states): 27 s on 16 vCPUs (AMD EPYC)."]}}